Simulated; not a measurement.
{"formula": "BaEr2S4", "space_group": "Pnma", "property": "dielectric response", "method": {"name": "r²SCAN perturbation theory, at 0 K", "program": "our DFT code", "known_error": "In our tests against measurements, in r²SCAN, electronic permittivities of main-group and closed-shell compounds were typically 4% too high (65 crystals), and static ones under 20 were 4% off (85, mostly measured at room temperature), but no tested crystal had 4f in the core without being an oxide."}, "notes": ["The indices and the reflectance, at normal incidence, hold well below the gap and above the vibrations, and the polarisability is by Clausius and Mossotti's relation. A single permittivity is a mean over directions, and the single index and the reflectance follow from the mean electronic permittivity. The principal indices are listed lowest first, and the birefringence is their spread.", "Tensors have x along a and y in the plane of a and b, and a Born tensor is that of the atom at its site's listed position, with a row for each direction of the field. An element's sites are numbered in the structure's order.", "The listed frequencies are harmonic, at Γ and transverse, with each degenerate set given once. Stability away from Γ wasn't calculated.", "The remaining notes are on the crystal's structure and ground state.", "Er is calculated as trivalent, with its 4f electrons held in the core, so their moment and levels are left out. Its PAW file is pslibrary's, regenerated with an added f projector that was set by agreement with VASP.", "The gap in r²SCAN is usually too narrow, but the 4f levels that are left out, above all Pr's and Tb's, can really lie inside a wide gap, and make the real one narrower still."], "values": {"static_permittivity": 14.3, "electronic_permittivity": 5.49, "ionic_permittivity": 8.79, "refractive_index": 2.34, "principal_refractive_indices": [2.306, 2.35, 2.371], "birefringence": 0.065, "reflectance_below_the_gap": 0.161, "electronic_polarisability_Å3_per_formula_unit": 25.2, "static_permittivity_tensor": [[13.3, 0, 0], [0, 15.3, 0], [0, 0, 14.3]], "electronic_permittivity_tensor": [[5.32, 0, 0], [0, 5.62, 0], [0, 0, 5.52]], "born_charges_e": [{"site": "Ba", "mean": 2.72, "tensor": [[2.97, 0, 0.03], [0, 2.43, 0], [0.13, 0, 2.75]]}, {"site": "Er1", "mean": 3.85, "tensor": [[3.29, 0, -0.22], [0, 4.17, 0], [-0.12, 0, 4.1]]}, {"site": "Er2", "mean": 3.75, "tensor": [[3.43, 0, -0.4], [0, 4.28, 0], [-0.29, 0, 3.54]]}, {"site": "S1", "mean": -2.55, "tensor": [[-2.36, 0, -0.11], [0, -2.78, 0], [0.03, 0, -2.5]]}, {"site": "S2", "mean": -2.62, "tensor": [[-3.03, 0, -0.12], [0, -2.79, 0], [-0.1, 0, -2.02]]}, {"site": "S3", "mean": -2.55, "tensor": [[-2.23, 0, 0.08], [0, -2.79, 0], [0.04, 0, -2.62]]}, {"site": "S4", "mean": -2.61, "tensor": [[-2.06, 0, 0.42], [0, -2.52, 0], [0.52, 0, -3.24]]}], "infrared_active_frequencies_cm-1": [49, 53, 58, 59, 71, 79, 94, 95, 108, 110, 128, 129, 151, 153, 175, 178, 184, 202, 207, 207, 213, 222, 226, 234, 243, 255, 273, 278, 298, 304, 320, 320], "permittivity_that_each_adds": [0.0, 0.0, 0.03, 0.01, 0.02, 0.0, 0.05, 0.03, 0.18, 0.36, 0.0, 0.09, 0.08, 0.82, 0.0, 1.76, 3.12, 0.03, 0.09, 1.0, 0.05, 0.3, 0.01, 0.57, 0.02, 0.09, 0.01, 0.03, 0.0, 0.0, 0.0, 0.03], "other_optical_frequencies_cm-1": [46, 48, 50, 56, 65, 66, 66, 70, 71, 74, 76, 76, 77, 81, 92, 107, 114, 121, 127, 133, 142, 149, 157, 181, 189, 193, 194, 197, 208, 210, 214, 216, 221, 221, 225, 227, 228, 228, 228, 231, 233, 249, 259, 262, 287, 289, 305, 326, 329], "highest_polar_longitudinal_frequency_cm-1": 332}, "structure": {"cell": {"a": 12.227, "b": 4.001, "c": 14.422}, "sites": [["Ba", "4c", 0.2416, 0.25, 0.1624], ["Er", "4c", 0.0656, 0.25, 0.3913], ["Er", "4c", 0.0792, 0.25, 0.8988], ["S", "4c", 0.0816, 0.25, 0.5763], ["S", "4c", 0.2934, 0.25, 0.8396], ["S", "4c", 0.3774, 0.25, 0.5235], ["S", "4c", 0.4765, 0.25, 0.2832]], "relaxed_in": "r²SCAN", "starting_structure": "a measured one from the Crystallography Open Database"}, "ground_state": {"method": "r²SCAN", "program": "our DFT code", "energy_above_hull_meV_per_atom": 0, "magnetic_order_without_4f_moments": "none"}, "notes_on_the_results": {"notes": ["Of the 8.79 that the ions add to the mean permittivity, 3.12 comes from the vibration at 184 cm⁻¹ (kinetic energy 79% S and 17% Er), 1.76 from that at 178 cm⁻¹ (79% S and 19% Er) and 1.00 from that at 207 cm⁻¹ (87% S and 13% Er). The lowest vibration that adds 0.1 or more is at 108 cm⁻¹ (76% Ba and 21% Er), and adds 0.18. The polar vibrations' mean frequency, weighted by what each adds and taken over inverse squares, is 173 cm⁻¹. That leaves out those under 94 cm⁻¹, which together add only 0.05.", "The lowest optical vibration's kinetic energy is 62% Er, 22% Ba and 16% S, and the highest one's 94% S.", "The structure's symmetry forbids piezoelectricity."]}, "run_times": {"this_property": ["Our DFT code, r²SCAN DFPT Γ-point phonons, permittivity and Born charges with their ground state (28 atoms, 24 k-points, 160-point k-mesh for the field's response in a reduced basis): 34 min on 16 vCPUs (Intel Xeon)."]}}